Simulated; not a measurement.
{"formula": "AgTeF5", "space_group": "C2/c", "property": "refractive index and optical absorption", "method": {"name": "r²SCAN by independent particles, moved to HSE06's gap, without excitons, local fields, phonons or spin–orbit coupling", "program": "dft", "known_error": "In our tests on 54 crystals with direct gaps over 1.2 eV, it missed the refractive index measured below the gap by 3% on average, while Abbe numbers were about a quarter too high, and absorption near the edge was often only half the measured."}, "notes": ["If p, d or f levels of Te form a band edge, spin–orbit coupling mixes them, which can brighten a weak or forbidden transition, though not one that parity forbids, and can shrink the spread between polarisations.", "The onsets share the error of HSE06's gap. In our tests on 80 compounds of Cu or Ag, HSE06 missed the measured gap by 0.35 eV on average, and was usually too narrow.", "Coordinates of k are in the reciprocal axes of the conventional cell.", "The remaining notes are on the crystal's structure and ground state.", "r²SCAN puts Cu's and Ag's filled d levels too high, so such a compound's gap is typically 1 to 2 eV too narrow, and can close."], "caution": "Some of these results are doubtful; see the notes after them.", "values": {"refractive_index_at_long_wavelengths": 1.82, "electronic_permittivity": 3.31, "refractive_index_at_589_nm": 2.01, "refractive_index_at_589_nm_by_polarisation": {"along b": 1.76, "perpendicular to the bc plane": 1.8, "along c": 2.41}, "birefringence_at_long_wavelengths": 0.286, "birefringence_at_589_nm": 0.649, "abbe_number": null, "onset_of_direct_absorption_at_1_per_μm_eV": 2.41, "onset_above_band_gap_eV": 0.0, "onset_of_direct_absorption_at_10_per_μm_eV": 2.51, "direct_absorption_at_589_nm_per_μm": 0, "efficiency_of_an_ideal_solar_cell_0.5_μm_thick_by_direct_absorption_percent": 14.2}, "structure": {"cell": {"a": 9.435, "b": 6.763, "c": 8.629, "beta": 114.83}, "sites": [["Ag", "4e", 0, 0.4801, 0.25], ["Te", "4a", 0, 0, 0], ["F", "4e", 0, 0.0446, 0.25], ["F", "8f", 0.0453, 0.2949, 0.9967], ["F", "8f", 0.2316, 0.0624, 0.6171]], "relaxed_in": "r²SCAN", "starting_structure": "a calculated one from the Alexandria database"}, "ground_state": {"method": "r²SCAN", "program": "dft", "energy_above_hull_meV_per_atom": 174, "magnetic_order": "none"}, "notes_on_the_results": {"notes": ["Every transition is moved up by 0.85 eV, which makes the least direct gap 2.41 eV, as in HSE06. That is also its band gap.", "The transition across r²SCAN's least direct gap, at the zone-boundary point k = (0.5, 0.5, 0), is weak: its Kane energy 2|p|²/m is 0.94 eV, as a mean over polarisations. The first transition at that point whose mean Kane energy is 1 eV or more lies 1.54 eV higher. But absorption is strong just above that gap, so the transition across the least direct gap doesn't describe the edge.", "Some polarisation reaches 1 per μm at 2.41 eV, and at 3.67 eV all of them do, a spread of 1.25 eV. The first polarisation lies at 3° from c and the last along b, 90° apart.", "Up to 9 eV, the mean ε₂, smoothed by 0.1 eV, has 6 peaks, of which the lowest in energy and the most prominent are 2.1 at 2.7 eV, 2.0 at 4.0 eV, 2.8 at 5.3 eV and 2.6 at 6.1 eV.", "The mean index rises by 0.3267 from 656 to 486 nm, for an Abbe number of 3.1, which doesn't count, since the crystal absorbs at or near those wavelengths.", "Sunlight (AM1.5G) offers 7.3 mA/cm² above the band gap of 2.41 eV, of which a film 500 nm thick on a mirror, with no reflection at its front, absorbs 7.3. With only the radiative loss of a perfect absorber with that gap, a film's efficiency would be 14.2%.", "Spin–orbit coupling, which is left out, narrows the least direct gap by 0.10 eV, and may move the onsets by as much.", "The remaining notes are on the crystal's structure and ground state.", "The crystal's relaxation moved far from the starting structure.", "The crystal lies 174 meV per atom above another structure of this formula, one built by analogy with a form of TlTeF₅, in space group Pnma."]}, "run_times": {"this_property": ["HSE06 single point with band energies (14 atoms, 45 k-points, bands at 6 k-points): 23 s on 16 vCPUs (AMD EPYC).", "r²SCAN single point with independent-particle optics (14 atoms, 75 k-points, 120 bands, k·p interpolation between the k-points): 66 s on 4 vCPUs (AMD EPYC).", "r²SCAN single point with independent-particle optics (14 atoms, 75 k-points, 1 k-point for the optics, 22 empty bands): 20 s on 4 vCPUs (AMD EPYC).", "Together these used 12 vCPU-minutes."]}}